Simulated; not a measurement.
{"formula": "NbS2Cl2", "space_group": "C2/m", "property": "an insulator's quasiparticle gap, as photoemission measures it", "method": {"name": "a repeat of G₀W₀, starting from the crystal as relaxed in r²SCAN+rVV10", "program": "VASP 6.6.1", "settings": {"start": "r²SCAN"}, "as_run": ["G₀W₀ was repeated only on a coarser k-mesh and with the smaller bases, with no estimate of the repeat's own error. The corrections for finer meshes and for the largest basis are our DFT code's in both results, and are unchecked."], "by_quantity": ["band gap, least direct gap: G₀W₀ from r²SCAN"], "the_first_calculation_in_general": "One step of many-body perturbation theory corrects a starting functional's band edges for screened exchange and correlation. Excitons, phonons and spin–orbit coupling, which usually lower absorption edges, are left out. Started from r²SCAN it averaged 0.1 eV above 24 simple solids' measured gaps, and started from HSE06 0.3, scattering by 0.2. From r²SCAN, shallow filled d levels left gaps too narrow, by 1.4 eV in CuCl and 0.5 in ZnO, probably partly because our basis is incomplete. Our DFT code calculates the quasiparticle levels. Our own scripts extrapolate them in plane waves and k-points, interpolate the corrections onto the crystal's denser bands, and for heavy atoms may estimate spin–orbit coupling from its effect in r²SCAN."}, "caution": "Some of these results are doubtful; see the notes after them.", "structure": {"cell": {"a": 6.258, "b": 11.107, "c": 6.666, "beta": 110.84}, "sites": [["Nb", "4g", 0, 0.129, 0], ["S", "4i", 0.1513, 0, 0.326], ["S", "4i", 0.3448, 0, 0.1413], ["Cl", "8j", 0.2235, 0.2075, 0.769]], "relaxed_in": "r²SCAN+rVV10", "starting_structure": "a measured one from the Crystallography Open Database"}, "values": {"band_gap_by_G₀W₀_from_r²SCAN_in_eV": 2.83, "least_direct_gap_by_G₀W₀_from_r²SCAN_in_eV": 2.83, "excess_of_the_least_direct_gap_over_the_band_gap_by_G₀W₀_from_r²SCAN_in_eV": 0}, "notes_on_the_results": {"notes": ["VASP repeated G₀W₀ from r²SCAN on the ground state's structure, with its own PAW files, on 3 k-points. A band edge lies off that mesh, so the two codes are taken to differ there as they do on it. VASP also repeated the runs that extrapolate the basis, up to a cutoff of 165 eV in the screening, on a coarse mesh. The corrections for finer meshes and higher cutoffs are our DFT code's.", "Band gap by G₀W₀: 2.83 eV with VASP's runs in place of those of our DFT code, against 2.85 from our DFT code alone.", "G₀W₀ was repeated only on a coarser k-mesh and with the smaller bases, with no estimate of the repeat's own error. The corrections for finer meshes and for the largest basis are our DFT code's in both results, and are unchecked."]}, "run_times": {"this_calculation": ["VASP, G₀W₀@r²SCAN quasiparticle energies with their ground state, 3 runs (10 atoms, 3 k-points): from 2.7 min (528 bands, 100 eV screening cutoff) to 4.5 min (1,088 bands, 165 eV screening cutoff) on 16 vCPUs, summing to 10 min."]}}